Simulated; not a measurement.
{"formula": "LiF", "space_group": "Fm-3m", "property": "the optical frequencies, with the atoms that move in each", "method": {"name": "lattice dynamics at Γ, starting from the crystal as relaxed in optB88-vdW", "program": "VASP 6.6.1", "run_in": "optB88-vdW", "as_run": ["VASP calculated the vibrations at Γ from displacements in optB88-vdW, for the relaxed crystal."], "in_general": "The harmonic frequencies at the zone centre of the primitive cell are calculated in the ground state's own method and magnetic order, for a metal or an insulator. They leave out the longitudinal shift, anharmonicity and the rest of the zone, so they can't show that a crystal is stable. Against 15 or more crystals' measurements, r²SCAN's and HSE06's highest frequency was typically 2 or 3% off, more if soft. Our DFT code gives the force constants, or VASP the forces on displaced atoms, from which our own scripts take them. The scripts impose the crystal's symmetry and the acoustic sum rule, and find the modes."}, "notes": ["VASP calculated the vibrations at Γ from displacements in optB88-vdW, for the relaxed crystal."], "values": {"lowest_optical_vibration_at_Γ_in_cm⁻¹": 302, "highest_vibration_at_Γ_without_the_longitudinal_shift_in_cm⁻¹": 302}, "structure": {"cell": {"a": 4.025}, "sites": [["Li", "4a", 0, 0, 0], ["F", "4b", 0.5, 0.5, 0.5]], "relaxed_in": "optB88-vdW", "starting_structure": "a measured one from the Crystallography Open Database"}, "notes_on_the_results": {"notes": ["Optical vibrations at Γ in cm⁻¹: 302 (×3). Its kinetic energy is 73% Li and 27% F. In a polar crystal these are the transverse frequencies.", "Each element's frequency in cm⁻¹, if one of its atoms moved in every primitive cell, all in step, with the other atoms held, as a root mean square over sites and directions: Li 259 and F 156. That leaves out the forces between an atom and its own copies, the nearest 2.8 Å away, so an atom that moved alone could be far faster. The root mean square of all the frequencies at Γ, with the three acoustic ones as zero, is 214 cm⁻¹."]}, "run_times": {"this_calculation": ["VASP, optB88-vdW forces in one displaced cell for Γ phonons, 2 runs (2 atoms, 8×8×8 k-mesh): 9 to 18 s each on 16 vCPUs."]}}